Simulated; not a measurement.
{"formula": "ZnSn2Br6", "space_group": "C2/c", "property": "orbital make-up of the electronic states", "method": {"name": "r²SCAN+rVV10, with Löwdin's projections of the states", "program": "our DFT code", "known_error": "In our tests on 61 crystals, our DFT code and VASP agreed within 0.05 eV on a centre and 1 point on a share nine times in ten, but another choice of orbitals often changes a share by 10 to 60% of itself, and typically moves a centre by 0.1 eV, or by 0.3 for an early metal's d and 0.7 for a metal's p."}, "notes": ["Our DFT code projects the states on free atoms' orbitals, made orthogonal by Löwdin's method, and our own script averages over energy, so counts and shares are approximate.", "A shell's centre is the mean energy of the middle 80% of its filled states, over all its element's atoms, and its marks are the means around their 10% and 90% points. Its count includes its share of the bonds, so a formally empty shell has one too.", "In our tests against measurement (in arXiv:1505.05245 and arXiv:2007.11150), r²SCAN put the d states of Zn and Cd 1.6 to 3.2 eV too high.", "Energies are from the valence-band top, and states are counted down to −17 eV. A shell may have gaps between its marks, so its centre is a mean and needn't be a level. Weight in a distant band can pull a mark far out, and the centre too.", "The shares of the highest filled and the lowest empty state are means over any states that are degenerate with them. Those within 0.3 eV can differ, since a flatter band nearby can outweigh that state.", "The rest of the states lies in shells that aren't named, such as most elements' outer s, or in no orbital, as between the atoms. Most metals' empty p shells aren't projected on, so their neighbours' counts and shares take in part of that weight.", "These states are calculated without spin–orbit coupling, which would split Br 4p and Sn 5p.", "The remaining notes are on the crystal's structure and ground state.", "The gap of a halide in r²SCAN+rVV10 is typically 25 to 35% too narrow, by our tests."], "caution": "The crystal's structure or ground state is in some doubt; see the notes after the results.", "values": {"filled_shells": {"Zn 3d": {"electrons_per_atom": 10.0, "centre_eV": -6.4, "lower_mark_eV": -6.7, "upper_mark_eV": -5.8}, "Sn 5s": {"electrons_per_atom": 1.9, "centre_eV": -5.12, "lower_mark_eV": -8.1, "upper_mark_eV": -0.5}, "Sn 5p": {"electrons_per_atom": 1.5, "centre_eV": null, "lower_mark_eV": null, "upper_mark_eV": -1.2}, "Br 4p": {"electrons_per_atom": 5.4, "centre_eV": -2.36, "lower_mark_eV": -4.6, "upper_mark_eV": -1.0}}, "shares_within_0.3_eV_of_the_valence_band_top_percent": {"Br 4p": 62, "Sn 5s": 29, "Sn 5p": 7, "Zn 3d": 1, "the rest": 1}, "shares_within_0.3_eV_of_the_conduction_band_bottom_percent": {"Sn 5p": 66, "Br 4p": 16, "Sn 5s": 6, "the rest": 12}, "shares_of_the_highest_filled_state_percent": {"Br 4p": 63, "Sn 5s": 30, "Sn 5p": 6, "the rest": 1}, "shares_of_the_lowest_empty_state_percent": {"Sn 5p": 65, "Br 4p": 16, "Sn 5s": 7, "the rest": 12}}, "structure": {"cell": {"a": 12.884, "b": 17.904, "c": 6.058, "beta": 122.34}, "sites": [["Zn", "4e", 0, 0.1789, 0.25], ["Sn", "8f", 0.1374, 0.4012, 0.1232], ["Br", "8f", 0.1108, 0.0947, 0.6221], ["Br", "8f", 0.1284, 0.2455, 0.1392], ["Br", "8f", 0.1584, 0.4193, 0.5906]], "relaxed_in": "r²SCAN+rVV10", "starting_structure": "a calculated one from the Alexandria database"}, "ground_state": {"method": "r²SCAN+rVV10", "program": "our DFT code", "energy_above_hull_meV_per_atom": 52, "magnetic_order": "none"}, "notes_on_the_results": {"notes": ["Part of Sn 5p lies far down, among the s bands, which pull its lower mark down to −14.3 eV, and can pull its centre too, which comes out at −4.26 eV, so neither is given as a value.", "The remaining notes are on the crystal's structure and ground state.", "The crystal's relaxation moved far from the starting structure."]}, "run_times": {"this_property": ["Our DFT code, r²SCAN+rVV10 single point with density of states (18 atoms, 45 k-points, 360-point k-mesh for the density of states): 57 s on 16 vCPUs (Intel Xeon)."]}}